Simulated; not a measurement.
{"formula": "AuTeI", "space_group": "P2_1/c", "property": "relaxed structure and ground state", "method": {"name": "optB88-vdW", "program": "VASP 6.6.1", "in_general": "The crystal is relaxed with density functional theory in VASP, a plane-wave PAW code, using optB88-vdW, a nonlocal van der Waals functional, with spin. DFT starts from a learned potential's guess (PET-MAD or PET-OMat) where that lies near the starting structure, and from the starting structure too where the guess goes far. A few collinear magnetic orders are tried wherever a moment survives, and the relaxation keeps the starting symmetry unless such an order lowers it. All this is at 0 K, for perfectly ordered crystals, without zero-point energy, spin–orbit coupling or a Hubbard U. VASP gives the energies, forces and stresses, and our own optimiser moves the atoms and the cell, with the stress corrected for the finite cutoff.", "caveats": ["Spin–orbit coupling, which is left out, may narrow this gap. In our tests on 207 iodides, pooled over methods from PBE and r²SCAN to hybrids and G₀W₀, it took 0.2 eV off the gap in the median, and up to 0.5."]}, "values": {"volume_Å3_per_atom": 33.53, "density_g_per_cm3": 7.45, "formation_energy_eV_per_atom": -0.103, "band_gap_eV": 0.82, "least_direct_gap_eV": 0.89, "magnetic_order": "none"}, "structure": {"cell": {"a": 7.266, "b": 7.731, "c": 7.449, "beta": 105.95}, "sites": [["Au", "4e", 0.033, 0.1367, 0.2696], ["Te", "4e", 0.1801, 0.638, 0.9873], ["I", "4e", 0.3279, 0.0862, 0.1132]], "relaxed_in": "optB88-vdW", "starting_structure": "a measured one from the Crystallography Open Database", "before_relaxation": {"space_group": "P2_1/c", "cell": {"a": 7.313, "b": 7.624, "c": 7.255, "beta": 106.26}, "sites": [["Au", "4e", 0.0346, 0.1395, 0.263], ["Te", "4e", 0.172, 0.6301, 0.991], ["I", "4e", 0.3242, 0.0857, 0.1108]]}}, "measured": ["Measured at an unlisted temperature: a = 7.313 Å, b = 7.624 Å, c = 7.255 Å and β = 106.26° (Fenner and Mootz, Journal of Solid State Chemistry, 1978; COD 1510182). The relaxed volume is 3.6% larger. In the measured cell, the relaxed fractional coordinates put every atom within 0.10 Å of its measured place. One Te atom's nearest Te in the measured crystal lies at 3.23 Å, and in the relaxed one those two lie 3.42 Å apart. Either the calculation or the measurement may be at fault, since published coordinates are often much less sure than the cell."], "notes_on_the_results": {"notes": ["Relaxed AuTeI: space group P2_1/c, 12 atoms in the primitive cell, 33.53 Å³ per atom, 7.45 g/cm³", "Neighbours: Au has 3 Te (1 at 2.69, 1 at 2.71 and 1 at 2.73 Å) and 2 I at 2.73 and 3.57 Å [AuTe₃I square, angles 79 to 99°; 1 more I at 3.72 Å]. Te has 3 Au (1 at 2.69, 1 at 2.71 and 1 at 2.73 Å). I has 2 Au at 2.73 and 3.57 Å (80° apart). The shortest Au–Au distance is 3.90 Å.", "The strongest bonds, judged by their lengths, form layers, and the shortest contact between those is I–I at 3.63 Å.", "DFT ends in this structure both from the starting structure and from a learned potential's guess.", "Formation energy: −0.103 eV per atom, from fcc Au (space group Fm-3m), trigonal Te (space group P3_121) and solid I₂ (space group Cmce).", "Magnetism: no moments survive from a start with parallel spins.", "Band gap (optB88-vdW): 0.82 eV, indirect, from the zone-boundary point k = (0.5, 0, 0) to a point near k = (0.32, 0, −0.57). The least direct gap is 0.89 eV, at a point near k = (0, 0.37, 0.06). Spin–orbit coupling, which is left out, may narrow this gap. In our tests on 207 iodides, pooled over methods from PBE and r²SCAN to hybrids and G₀W₀, it took 0.2 eV off the gap in the median, and up to 0.5. Here k is in the reciprocal axes of the conventional cell."]}, "run_times": {"this_calculation": ["VASP, optB88-vdW single point, 4 runs (12 atoms): from 69 s (16 k-points, spin-polarised, light settings) to 2.9 min (64 k-points) on 16 vCPUs (AMD EPYC), summing to 8.4 min.", "The learned potential PET-OMat, finite-difference Hessian to precondition DFT's relaxation, 5 runs (12 atoms): 9 to 11 s each on 4 vCPUs (AMD EPYC), summing to 53 s.", "VASP, optB88-vdW relaxation, 5 runs (12 atoms): from 3.8 min (12 k-points, 4 steps) to 7.6 min (12 k-points, 9 steps) on 16 vCPUs (AMD EPYC), summing to 29 min.", "VASP, optB88-vdW single point with band energies (12 atoms, 48 k-points, bands at 184 k-points): 9.3 min on 16 vCPUs (AMD EPYC).", "Together these used 12 vCPU-hours."]}}